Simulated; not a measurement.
{"formula": "TaNi4Pt", "space_group": "F-43m", "property": "Bader charges", "method": {"name": "r²SCAN, with Bader's analysis of the density", "program": "our DFT code", "known_error": "In our tests on over 100 crystals, our DFT code's and VASP's mean charges of an element differed by 0.01 e in the median, and by about 0.3 e at most, in perchlorates, where our DFT code's match a calculation with all the electrons."}, "notes": ["A Bader charge is not an oxidation state: in a salt it's usually smaller, and in an alloy it also counts how the atoms share the space.", "Our own script averages the atoms' charges, and gives any maximum of the density on a bond between two like atoms of a non-metal or metalloid to those atoms.", "Electrons between the atoms, as in an electride, count as an atom's unless the density has a maximum there.", "The values leave out spin–orbit coupling."], "caution": "The crystal's structure or ground state is in some doubt; see the notes after the results.", "structure": {"cell": {"a": 6.621}, "sites": [["Ta", "4a", 0, 0, 0], ["Ni", "16e", 0.6248, 0.6248, 0.6248], ["Pt", "4c", 0.25, 0.25, 0.25]], "relaxed_in": "r²SCAN", "starting_structure": "a calculated one from the Alexandria database"}, "values": {"mean_charges_e": {"Ta": 1.61, "Ni": -0.18, "Pt": -0.88}, "mean_basin_volumes_Å3": {"Ta": 12.6, "Ni": 10.5, "Pt": 17.8}}, "ground_state": {"method": "r²SCAN", "program": "our DFT code", "energy_above_hull_meV_per_atom": 0, "magnetic_order": "ferromagnetic", "kind_of_order_is_decided_in_this_method": false}, "notes_on_the_results": {"notes": ["The remaining notes are on the crystal's structure and ground state.", "The magnetic order is undecided, since the lowest states are too close to rank with confidence. DFT often gives a metal weak moments that the real one lacks, so this one's may not be real."]}, "run_times": {"this_property": ["Our DFT code, r²SCAN single point with Bader charges (6 atoms, 12×12×12 k-mesh, spin-polarised): 63 s on 4 vCPUs (AMD EPYC)."]}}